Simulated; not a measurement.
{"series": "Core levels after adsorption of compounds of Ta on bare NiAl(110)", "what_changes": "the ligands", "about": "These values are gathered from the members' own records, and the series may have further members that aren't given here. A pair of members is compared in the methods that have both. The methods disagree on it if two put it in opposite orders, each by more than any stated margin, and it's otherwise too close to tell if one is within that margin. Signs are counted likewise. A percentage is null where the mean size is within the margin. Agreement between methods doesn't show that they're right.", "quantities": [{"quantity": "Ta 4f7/2 binding energy from the Fermi level, in eV", "methods_and_checks": ["Plane-wave PAW DFT in VASP 6.6.1, as the difference of total energies with and without a core hole, corrected on a surface for the hole's periodic images. Each functional takes the same structure, which r²SCAN+rVV10 in our DFT code relaxed, mostly from a learned potential's proposal. Each element's binding energies are tied to one measured line, so the functionals' agreement on their size shows little, and it's their changes between members that test them. The runs have a frozen core, and on our test molecules r²SCAN's 2p shifts of Al, Si, P and S were on average 6 to 7% larger than all-electron PySCF's, by up to 0.6 eV, and some metals' were off by as large a share or more. A small shift whose initial- and final-state parts nearly cancel can be off by a larger one. A member with unlike atoms of an element gives the sort that its note names. Unless the quantity names an element, that atom can be of another element from one member to the next, as the one that binds comes first. Outside metals each face has its own zero, its vacuum level, so a change of binding energy between faces includes that of their potentials, and spectra wouldn't show it as it stands. Members can differ in their site and coverage, and their own records have the known errors."], "members": [{"member": "TaF5", "note": "4f7/2 of Ta in TaF5, bonded to 5 F, and to Ni of the surface; its sort is unchecked against measurements", "r²SCAN": 25.83, "RPBE": 25.54, "PBEsol": 25.45}, {"member": "TaCl5", "note": "4f7/2 of Ta in TaCl5, bonded to 5 Cl, and to Ni of the surface; its sort is unchecked against measurements", "r²SCAN": 24.63, "RPBE": 24.35, "PBEsol": 24.28}, {"member": "Ta(NMe2)5", "note": "4f7/2 of Ta in Ta(NMe2)5 (which has no bond to the surface), bonded to 5 N; its own record has a doubt; its sort is unchecked against measurements", "r²SCAN": 24.27, "RPBE": 24.01, "PBEsol": 23.81}], "agreement": {"margin": 0.1, "all methods": {"on_each_member's_sign": {"agree": 3, "disagree": 0}, "on_each_pair's_order": {"agree": 3, "disagree": 0}}, "RPBE against r²SCAN": {"on_each_member's_sign": {"agree": 3, "disagree": 0}, "on_each_pair's_order": {"agree": 3, "disagree": 0}, "mean_difference": -0.277, "mean_absolute_difference_as_percent_of_the_mean_size": 1.1, "mean_absolute_difference_in_changes_between_members_as_percent_of_their_mean_size": 1.9}, "PBEsol against r²SCAN": {"on_each_member's_sign": {"agree": 3, "disagree": 0}, "on_each_pair's_order": {"agree": 3, "disagree": 0}, "mean_difference": -0.397, "mean_absolute_difference_as_percent_of_the_mean_size": 1.6, "mean_absolute_difference_in_changes_between_members_as_percent_of_their_mean_size": 7.1}}}, {"quantity": "shift of the named atom's line from the free molecule's, in eV", "methods_and_checks": ["Plane-wave PAW DFT in VASP 6.6.1, as the difference of total energies with and without a core hole, corrected on a surface for the hole's periodic images. Each functional takes the same structure, which r²SCAN+rVV10 in our DFT code relaxed, mostly from a learned potential's proposal. Each element's binding energies are tied to one measured line, so the functionals' agreement on their size shows little, and it's their changes between members that test them. The runs have a frozen core, and on our test molecules r²SCAN's 2p shifts of Al, Si, P and S were on average 6 to 7% larger than all-electron PySCF's, by up to 0.6 eV, and some metals' were off by as large a share or more. A small shift whose initial- and final-state parts nearly cancel can be off by a larger one. A member with unlike atoms of an element gives the sort that its note names. Unless the quantity names an element, that atom can be of another element from one member to the next, as the one that binds comes first. Outside metals each face has its own zero, its vacuum level, so a change of binding energy between faces includes that of their potentials, and spectra wouldn't show it as it stands. Members can differ in their site and coverage, and their own records have the known errors."], "members": [{"member": "TaF5", "note": "4f7/2 of Ta in TaF5, bonded to 5 F, and to Ni of the surface; counted from free TaF5's Ta bonded to 5 F; its sort is unchecked against measurements", "r²SCAN": -5.32, "RPBE": -5.18, "PBEsol": -5.07}, {"member": "TaCl5", "note": "4f7/2 of Ta in TaCl5, bonded to 5 Cl, and to Ni of the surface; counted from free TaCl5's Ta bonded to 5 Cl; its sort is unchecked against measurements", "r²SCAN": -4.39, "RPBE": -4.33, "PBEsol": -4.16}, {"member": "Ta(NMe2)5", "note": "4f7/2 of Ta in Ta(NMe2)5 (which has no bond to the surface), bonded to 5 N; counted from free Ta(NMe2)5's Ta bonded to 5 N; its own record has a doubt; its sort is unchecked against measurements", "r²SCAN": -0.28, "RPBE": -0.38, "PBEsol": -0.28}], "agreement": {"margin": 0.1, "all methods": {"on_each_member's_sign": {"agree": 3, "disagree": 0}, "on_each_pair's_order": {"agree": 3, "disagree": 0}}, "RPBE against r²SCAN": {"on_each_member's_sign": {"agree": 3, "disagree": 0}, "on_each_pair's_order": {"agree": 3, "disagree": 0}, "mean_difference": 0.0333, "mean_absolute_difference_as_percent_of_the_mean_size": 3.0, "mean_absolute_difference_in_changes_between_members_as_percent_of_their_mean_size": 4.8}, "PBEsol against r²SCAN": {"on_each_member's_sign": {"agree": 3, "disagree": 0}, "on_each_pair's_order": {"agree": 3, "disagree": 0}, "mean_difference": 0.16, "mean_absolute_difference_as_percent_of_the_mean_size": 4.8, "mean_absolute_difference_in_changes_between_members_as_percent_of_their_mean_size": 5.0}}}, {"quantity": "shift from the substrate's own line, of a surface atom that the species has changed, in eV", "methods_and_checks": ["Plane-wave PAW DFT in VASP 6.6.1, as the difference of total energies with and without a core hole, corrected on a surface for the hole's periodic images. Each functional takes the same structure, which r²SCAN+rVV10 in our DFT code relaxed, mostly from a learned potential's proposal. Each element's binding energies are tied to one measured line, so the functionals' agreement on their size shows little, and it's their changes between members that test them. The runs have a frozen core, and on our test molecules r²SCAN's 2p shifts of Al, Si, P and S were on average 6 to 7% larger than all-electron PySCF's, by up to 0.6 eV, and some metals' were off by as large a share or more. A small shift whose initial- and final-state parts nearly cancel can be off by a larger one. A member with unlike atoms of an element gives the sort that its note names. Unless the quantity names an element, that atom can be of another element from one member to the next, as the one that binds comes first. Outside metals each face has its own zero, its vacuum level, so a change of binding energy between faces includes that of their potentials, and spectra wouldn't show it as it stands. Members can differ in their site and coverage, and their own records have the known errors."], "members": [{"member": "TaF5", "note": "2p3/2 of surface Ni bonded to 6 Al and 4 Ni, and to Ta of the species; its sort is unchecked against measurements", "r²SCAN": 0.51, "RPBE": 0.45, "PBEsol": 0.43}, {"member": "TaCl5", "note": "2p3/2 of surface Ni bonded to 6 Al and 4 Ni, and to Ta of the species; its sort is unchecked against measurements", "r²SCAN": 0.55, "RPBE": 0.48, "PBEsol": 0.46}], "agreement": {"margin": 0.1, "all methods": {"on_each_member's_sign": {"agree": 2, "disagree": 0}, "on_each_pair's_order": {"agree": 0, "disagree": 0, "too_close_to_tell": 1}}, "RPBE against r²SCAN": {"on_each_member's_sign": {"agree": 2, "disagree": 0}, "on_each_pair's_order": {"agree": 0, "disagree": 0, "too_close_to_tell": 1}, "mean_difference": -0.065, "mean_absolute_difference_as_percent_of_the_mean_size": 12.3, "mean_absolute_difference_in_changes_between_members_as_percent_of_their_mean_size": null}, "PBEsol against r²SCAN": {"on_each_member's_sign": {"agree": 2, "disagree": 0}, "on_each_pair's_order": {"agree": 0, "disagree": 0, "too_close_to_tell": 1}, "mean_difference": -0.085, "mean_absolute_difference_as_percent_of_the_mean_size": 16.0, "mean_absolute_difference_in_changes_between_members_as_percent_of_their_mean_size": null}}}]}